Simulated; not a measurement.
{"formula": "Y5GaS9", "space_group": "P-1", "property": "surface energy and band edges", "of": {"face": "(0 1 0)", "termination": "half a plane of S, with S at 0.14 Å beneath it as cut"}, "method": {"name": "r²SCAN+rVV10 on a slab, with HSE06 for the band edges that are marked so", "program": "dft", "known_error": "In our tests on ten faces, ionisation energies were on average 0.4 eV off in HSE06 and 0.8 in r²SCAN, and up to 1.1 and 1.7 too low (MgO), and seven faces' affinities 0.3 and 0.4 eV off on average, and up to 0.9 and 1.2; the surface energy is untested."}, "notes": ["The band edges are the crystal's own, and leave out the face's states in the gap.", "The cut leaves half of one plane on each side, and a face that ends in a whole plane can have very different values.", "The cut breaks 12.4 Y–S (2.67 to 2.82 Å) bonds per nm², for the two new faces together.", "The slab is bare and stoichiometric. A learned potential (PET-OMat) chose its cut and starting positions, from which r²SCAN+rVV10 relaxed it, with its middle held. A reconstruction may have been missed.", "The remaining notes are on the crystal's structure and ground state.", "The gap in r²SCAN+rVV10 is typically 20 to 30% too narrow, by our tests."], "caution": "Some of these results are doubtful; see the notes after them.", "values": {"surface_energy_J_per_m2": 0.96, "ionisation_energy_eV": 7.02, "electron_affinity_eV": 4.78, "ionisation_energy_hse06_eV": 7.4, "electron_affinity_hse06_eV": 4.58, "gap_at_face_eV": 1.76, "filled_surface_states_above_valence_top_eV": 0.47, "tensile_surface_stress_averaged_over_directions_N_per_m": 0.9, "outer_atoms_move_out_from_slab_middle_A": {"S": -0.06}}, "structure": {"cell": {"a": 7.938, "b": 10.174, "c": 10.308, "alpha": 106.14, "beta": 100.08, "gamma": 101.85}, "sites": [["Y", "2i", 0.0372, 0.1953, 0.4577], ["Y", "2i", 0.1359, 0.8557, 0.2214], ["Y", "2i", 0.2486, 0.4883, 0.0144], ["Y", "2i", 0.3118, 0.8191, 0.8756], ["Y", "2i", 0.3624, 0.1571, 0.7641], ["Ga", "2i", 0.379, 0.5963, 0.474], ["S", "2i", 0.0509, 0.6675, 0.9567], ["S", "2i", 0.0888, 0.9793, 0.813], ["S", "2i", 0.1406, 0.3228, 0.7382], ["S", "2i", 0.1927, 0.659, 0.606], ["S", "2i", 0.2279, 0.0036, 0.4929], ["S", "2i", 0.3323, 0.3528, 0.3995], ["S", "2i", 0.3484, 0.6772, 0.2839], ["S", "2i", 0.4171, 0.9919, 0.1534], ["S", "2i", 0.4812, 0.334, 0.0371]], "relaxed_in": "r²SCAN+rVV10", "starting_structure": "a guess, made by putting other elements into another crystal's structure, and relaxing or resizing it with learned potentials", "slab": {"atoms": 90, "thickness_A": 28.2, "surface_cell": {"a": 7.94, "b": 10.31, "gamma": 79.9}}}, "ground_state": {"method": "r²SCAN+rVV10", "program": "dft", "energy_above_hull_meV_per_atom": 30, "magnetic_order": "none"}, "notes_on_the_results": {"notes": ["Relaxing forms new Y–S bonds of 2.70 Å in place of severed ones.", "It moves S atoms by up to 2.0 Å, so the values are of a face that has rearranged, and may no longer end as it was cut.", "Another cut of this face gives 0.85 J/m²."]}, "run_times": {"this_property": ["The learned potential PET-OMat, first guess at the structure, which DFT may not use (30 atoms): 9 s on 4 vCPUs (Intel Xeon).", "The learned potential PET-OMat, screening and relaxations of candidate slabs, 4 runs: from 2.0 min (at most 128 atoms, 1 face) to 11 min (at most 200 atoms, 4 faces) on 16 vCPUs, summing to 25 min.", "r²SCAN+rVV10 relaxation in a fixed cell, 8 runs (cell with vacuum): from 23 s (60 atoms, 6 k-points, 5 steps) to 1.8 min (90 atoms, 6 k-points, 5 steps) on 16 vCPUs, summing to 7.1 min.", "r²SCAN+rVV10 single point, 19 runs: from 5 s (30 atoms, 18 k-points) to 3.4 min (60 atoms, 168 k-points) on 16 vCPUs, summing to 16 min.", "r²SCAN+rVV10 single point (180 atoms, 24 k-points, cell with vacuum): 15 min on 32 vCPUs (Intel Xeon).", "r²SCAN+rVV10 single point with band energies, 6 runs: from 4 s (30 atoms, 12 k-points, bands at 1 k-point) to 3.2 min (90 atoms, 6 k-points, bands at 17 k-points, cell with vacuum) on 16 vCPUs, summing to 9.6 min.", "HSE06 single point (30 atoms, 12 k-points): 38 s on 32 vCPUs (Intel Xeon).", "HSE06 single point, 4 runs (60 atoms, cell with vacuum): from 1.9 min (2 k-points) to 3.9 min (4 k-points) on 16 vCPUs (Intel Xeon), summing to 12 min.", "Together these used 27 vCPU-hours.", "These runs were for 5 cuts of its faces together."]}}